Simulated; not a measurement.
{"formula": "BiCoSe", "space_group": "P2_13", "property": "self-trapping of a carrier as a small polaron", "of": {"carrier": "hole"}, "method": {"name": "r²SCAN supercell at one k-point, searched from several distortions in PBEsol, with the carrier's self-interaction avoided by taking its energy from an orbital of the distorted, neutral cell and its forces from a run with a twentieth of it", "program": "VASP 6.6.1, with our DFT code for the permittivities", "known_error": "In 34 cases in oxides and halides, of which only three were free holes, it agreed with measurement on whether a carrier traps itself."}, "notes": ["The values leave out spin–orbit coupling.", "The remaining notes are on the crystal's structure and ground state.", "Without spin–orbit coupling, the gap in r²SCAN of a compound of Pb, Bi or Po can be far wider than the real one, as it is in PbTe and Bi₂Te₃.", "With spin–orbit coupling a gap in r²SCAN is usually too narrow, so it needn't be nearer the real one than the gap without.", "r²SCAN puts the magnetic metals Cr, Fe and Co too low in energy beside many of their compounds, so this crystal's energy above the hull may be too high."], "caution": "The crystal's structure or ground state is in some doubt; see the notes after the results.", "structure": {"cell": {"a": 6.133}, "sites": [["Bi", "4a", 0.3658, 0.3658, 0.3658], ["Co", "4a", 0.0172, 0.0172, 0.0172], ["Se", "4a", 0.6257, 0.6257, 0.6257]], "relaxed_in": "r²SCAN", "starting_structure": "a calculated one from the Alexandria database"}, "values": {"trapping_energy_eV": 0.0}, "ground_state": {"method": "r²SCAN", "program": "our DFT code", "energy_above_hull_meV_per_atom": 115, "magnetic_order": "none"}, "notes_on_the_results": {"notes": ["The supercell has 48 atoms, and its images lie 10.6 Å apart. In that cell, at one mean-value k-point, away from Γ, VASP relaxed four starting distortions with PBEsol, in which none bound the hole, and then the likeliest of them with r²SCAN. In r²SCAN, at that k-point, the undistorted cell's highest filled orbital is 56% on Co, 23% on Se and 22% on Bi, counting only what lies within spheres about the atoms.", "No self-trapped hole was found. From the likeliest starting structure it spread too far to count as localised in both functionals, even when the forces that it exerts on the atoms were artificially increased. So the trapping energy is given as 0. A large polaron, wider than the cell, isn't ruled out.", "A starting distortion around a single atom was calculated for Co, Bi and Se. Co is kept low-spin, though a hole may really make it high-spin.", "The remaining notes are on the crystal's structure and ground state.", "Learned potentials relaxed some other structures of this formula and put them higher, and DFT didn't calculate them, so one may still be lower."]}, "run_times": {"this_property": ["Our DFT code, r²SCAN DFPT permittivity and Born charges with their ground state (12 atoms, 32 k-points): 28 min on 4 vCPUs (Intel Xeon).", "Our DFT code, r²SCAN DFPT Γ-point phonons with their ground state (12 atoms, 32 k-points): 23 min on 16 vCPUs (Intel Xeon)."]}}